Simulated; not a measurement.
{"formula": "V2H", "space_group": "C2/m", "property": "optical response and colour of a metal", "method": {"name": "r²SCAN", "program": "dft", "known_error": "In our tests on 21 metals, its reflectance near 633 nm missed the measured one by 4 percentage points in the median, but by 19 to 28 in copper, TiN and AuAl₂, and in an earlier test by 38 in VN."}, "notes": ["The spectrum is that of independent particles, without local fields or spin–orbit coupling. The free electrons' damping isn't calculated, but taken as 0.1 eV. The transitions between bands are smeared by 0.1 eV, and their lifetimes, which would smooth peaks and dips, are left out.", "A reflectance is a flat surface's at normal incidence, and the colour is that of its mirror reflection in daylight. They and ε are means over polarisations. The film is free-standing and has that mean ε, and the sunlight is AM1.5G. The sphere is far smaller than the wavelength, and a value for a range is a mean over photon energy. The dip is the lowest clear local minimum from 390 to 750 nm, and its place is only rough.", "The lowest plasmon is taken as the first energy at which ε₁ rises through zero with an ε₂ under 2, or under 5 if that zero is sharp. The strongest peak of energy loss can lie far higher. Over 8 eV ε₁ often grazes zero, so the plasmon can be many eV wide, and another zero could have counted. Its energy hasn't been tested against measurement.", "The remaining notes are on the crystal's structure and ground state.", "A real form can lie above another if it is made at high pressure or temperature. DFT can also misrank two forms, as r²SCAN puts rutile above anatase, and hcp Co above bcc."], "caution": "The crystal's structure or ground state is in some doubt; see the notes after the results.", "structure": {"cell": {"a": 4.423, "b": 2.934, "c": 4.424, "beta": 97.23}, "sites": [["V", "4i", 0.2698, 0, 0.7329], ["H", "2a", 0, 0, 0]], "relaxed_in": "r²SCAN", "starting_structure": "a calculated one from the Materials Project"}, "values": {"unscreened_plasma_energy_of_free_electrons_eV": 5.66, "least_unscreened_plasma_energy_over_polarisations_eV": 4.91, "polarisation_of_plasmon_and_onset": "in the direction in which the crystal conducts best", "lowest_plasmon_eV": 21.5, "interband_onset_eV": null, "reflectance_percent": {"450 nm": 55, "550 nm": 55, "633 nm": 55, "650 nm": 55}, "permittivity_at_633_nm": {"ε1": 3.7, "ε2": 25}, "dip_in_reflectance": {"wavelength_nm": 420, "reflectance_percent": 54}, "interband_ε2": {"0.5 eV": 38, "0.75 eV": 27, "1 eV": 27, "1.25 eV": 28, "1.5 eV": 28, "2 eV": 24, "3 eV": 22, "5 eV": 7.6}, "colour_CIELAB": {"L*": 79, "a*": -1, "b*": 0, "C*": 1}, "sunlight_absorbed_by_an_opaque_piece_percent": 40, "daylight_through_a_10_nm_film_percent": 17, "width_of_hyperbolic_range_eV": 0.0, "absorption_of_a_small_sphere_in_water_um2_per_um3": {"400 to 700 nm": 10, "700 to 1350 nm": 4.7}, "mean_interband_ε2_from_800_to_2500_nm": 29}, "ground_state": {"method": "r²SCAN", "program": "dft", "energy_above_hull_meV_per_atom": 9, "magnetic_order": "none"}, "notes_on_the_results": {"notes": ["The free electrons' plasma energy is 5.66 eV (6.3 along b, 5.7 at 49° from a and 4.9 at 41° from c). The plasmon is given for light polarised in the direction in which the crystal conducts best. That polarisation's ε₁ first rises through zero at 1.68 eV, but with an ε₂ of 22 that is too damped to count as a plasmon. The lowest zero that is sharp, or has little loss, is the plasmon at 21.50 eV.", "For light polarised in the direction in which the crystal conducts best, the ε₂ of the transitions between bands is already over 1 at 0.3 eV, the lowest energy that is looked at, so no onset is given. A clear window, in which it stays under 1 just above the plasmon, is looked for only where the plasmon lies under 5 eV.", "At 633 nm, depending on the polarisation, the reflectance runs from 52 to 57%, a contrast of 5 points.", "The absorption of a small sphere of it in water has no strong, clear peak between 0.5 and 5 eV, but rises to 43 μm² per μm³ by 5 eV. The sphere's plasmon needs ε₁ near −3.5 and a small ε₂.", "From 6.83 eV to 7.73 eV, ε₁ is negative for one polarisation and positive for another, and that is the widest of several such stretches. But to count as hyperbolic it has to be larger in size than ε₂ in both, and no such range is 0.05 eV wide. Within that stretch it comes nearest at 7.28 eV, where ε is −1.8 + 2.9i along b and 0.62 + 3.8i at 18° from c.", "The remaining notes are on the crystal's structure and ground state.", "The crystal lies 9 meV per atom above another structure of this formula, one built by analogy with a form of Ta₂H, in space group C222."]}, "run_times": {"this_property": ["r²SCAN single point with independent-particle optics (3 atoms, 2,048 k-points, 21 empty bands): 5.6 min on 4 vCPUs (AMD EPYC)."]}}